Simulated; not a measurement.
{"subject": "A step of wet etching: the Si–Si bond of SiH(OH)–Si on an edge of a ten-atom cage cut from silicon and capped with H, as on a (100) face, attacked in water by H₂SO₅, as an oxidant, with 3 further water molecules", "context": "The cluster is a free molecule that stands for one site of silicon, with no lattice to hold it. The etchant is met in sulfuric acid with H₂O₂. Clusters and etchants are crossed systematically, so this needn't be a workable etch, and one step's rate isn't a film's etch rate.", "cluster_smiles": "O[SiH:1]1[SiH]2[SiH2][SiH]3[SiH2][SiH]([SiH2]2)[SiH2][SiH:2]1[SiH2]3", "etchant_smiles": "[OH:3][O:4]S(O)(=O)=O", "numbered_atoms": "1 is the centre, 2 leaves it, and 3 or an atom like it attacks, and parts from 4. Protons on N, O, S and halogens are free to move, so the names are of the starting forms.", "total_charge": 0, "method": {"search": "A learned potential (OrbMol-v2), with a correction for the solvent that we fitted to DFT, searched at random for the complexes, intermediates and saddles, with protons passing directly or by way of the other molecules. It kept only paths on which the named etchant breaks the named bond, though a water may bind the centre too, and which leave the cluster's other bonds whole. So an attack by another of the molecules, on another bond or on a capping group may be faster. Most of that search ran on a quicker network that we taught to copy the potential, which then refined the lowest. All structures are closed shells, so no path by way of radicals, or of the solid's own electrons and holes, was searched.", "structures_and_vibrations": "B3LYP-D4 in PySCF, in a C-PCM continuum of water with SMD's radii (but at least 2 Å for metals), then converged the lowest candidates, followed each saddle downhill to both its ends by relaxations in short steps, and gave the vibrations, by differences of its forces. Its basis is def2-SVP on H to F, and def2-TZVP on heavier atoms without the main groups' f functions, with diffuse functions on N, chalcogens and halogens. Every structure, vibration and energy here is from DFT or beyond. ", "energies": "Final energies are single points by PySCF, in the def2-TZVPD basis with density fitting, in SMD's continuum of water at 25 °C, with SMD18's radii for Br and I and at least 2 Å for each metal. Elements past Kr have def2's scalar-relativistic core potentials, and there is no other relativity, no spin–orbit coupling and no counterpoise correction. The second continuum is C-PCM, with 1.2 times the van der Waals radii (1.32 Å for H, and at least 2.4 Å for metals) and no surface tensions. The values in a vacuum are on the same structures. There most ions with two or more negative charges don't bind their last electrons, which only the basis holds in. CCSD(T) is a composite estimate of its basis limit in a vacuum, with ωB97M-V's solvation energy added: Hartree–Fock in quadruple zeta, MP2's correlation extrapolated from triple and quadruple zeta (both by PySCF), and Psi4's DLPNO-CCSD(T) less its local MP2 in triple zeta, with its normal cut-offs, but for a tight one on pairs and looser ones on triples. The bases are jun-cc-pV(n+d)Z for H, B to F and Al to Cl, cc-pwCVnZ for the d block, and aug-cc-pwCVnZ less its highest diffuse shell for the heavier p block, with core potentials from Cu on. The d block's outer cores and the heavier p block's d shells are correlated, and other cores are frozen. On 14 small reactions of ours, the local approximation was 0.014 eV (0.6% of their mean size) from canonical CCSD(T) on average, and at most 0.04 eV (3%), and bound every complex a little too weakly.", "charges_and_bond_orders": "Charges, Wiberg's bond orders (both in intrinsic atomic orbitals) and frontier levels are ωB97M-V's in SMD. Atoms are numbered by their lines in that point's own structure, and angles are in degrees.", "free_energies": "A free energy adds to each method's energy the zero-point and thermal terms of a rigid rotor and harmonic oscillator, with Grimme's free-rotor entropy for soft modes, at 1 mol/L. Each state is the lowest arrangement that was found for it, with no symmetry number or entropy of conformers, so values are for one bond. Changes of conformer and of hydrogen bonds, the moves of protons away from an intermediate's centre or within the reactants' and products' complexes, and a metal's uptake of water are all taken to be fast.", "barriers_and_rates": "The barrier is the largest rise in free energy along the path, from the separate reactants, their complex, or any intermediate that is reached before that rise's top. B3LYP-D4, with estimated thermal terms, judges which minima off the path are so reached. But where such a minimum seemed deep enough to raise the barrier, and its way in lay within about 30 kJ/mol of that top, ωB97M-V at 25 °C settles it for all methods. Every method's barrier is along the path that is lowest by ωB97M-V, which needn't be its own lowest. Rates are Eyring's, with no tunnelling or recrossing. The continuum is that of pure water at 25 °C at every temperature, which is a rough stand-in for a hot or concentrated bath, and its own entropy is counted in the energy. Bringing molecules together costs a gas's entropy here, so a barrier from the separate reactants probably grows too fast with temperature, by roughly 15 kJ/mol in 100 K, and these rates give no reliable activation energy."}, "known_errors": "These calculations missed their check against measurements, in every method. On 31 measured rates of molecules in water, ωB97M-V's barriers are 13 kJ/mol (17%) off on average, which is over a hundredfold in rate. It orders 49 of 53 clearly different pairs of molecules' rates rightly, but its differences are about as far off as the measured ones are large. Against 19 etch rates of Si, Ge and their compounds, each taken as one site's barrier, it's 27 kJ/mol (30%) off, and orders only 16 of 21 clear pairs rightly, so it doesn't predict selectivities. Its 22 activation energies are 30 kJ/mol (51%) too low on average. No molecule tested an oxidation, fluoride's attack on Si, or any bond of Si or Ge but Si–O, and nothing tested HfO₂, ZrO₂, a low-k film or any III–V compound but AlN. For Si–Si and Si–H bonds, ωB97M-V's barriers are 4 kJ/mol (5%) off on average against five etch rates of silicon, in baths with no oxidant. In our oxidations by peroxides, ωB97M-V is on average 14 kJ/mol (about 12% of the barrier) above CCSD(T) at 100 highest saddles whose O–O is over 1.7 Å, by up to 49, but on average level with it at 292 shorter ones. So a barrier with a long O–O is probably too high, and its choice between two mechanisms with unlike O–O lengths is unreliable. The products' complex is the lowest oxidised form that was found, which may lie further steps beyond the last saddle. In our own tests, three new searches in place of the one, with an earlier and less thorough way of following them up, moved 102 barriers by 4 kJ/mol (6%) on average, 13 of them by over 10, and by at most 26. Converging and vibrating the structures again in a triple-zeta basis on every atom moved 21 smaller cases' barriers by 1.2 kJ/mol (1.4%) on average, and by at most 4. The forces leave out the grid's response. Adding it, on a finer grid, moved 34 structures' free energies by 0.3 kJ/mol on average (0.4% of a typical barrier), and by at most 3.", "separate_reactants": {"about": "The zero of every level is the cluster alone at 1 mol/L, and the etchant together with its waters at 1 mol/L, each in the continuum. That leaves out the coming together of HSO₅⁻ and H₃O⁺ from a dilute bath, whose free energy is +20 kJ/mol by ωB97M-V at 1 mol/L, from three waters round each.", "cluster": {"centre": "Si2", "centre's_charge": 0.74, "centre's_neighbours": [{"atoms": "Si2–Si10", "group": "SiH(Si)(Si), which leaves", "length_ang": 2.351, "bond_order": 0.94, "charge": -0.02}, {"atoms": "Si2–O1", "group": "OH", "length_ang": 1.675, "bond_order": 0.75, "charge": -0.9, "hydrogen_bonds_accepted": 0, "angle_from_the_leaving_atom": 111}, {"atoms": "Si2–Si3", "group": "SiH(Si)(Si)", "length_ang": 2.344, "bond_order": 0.97, "charge": 0.01, "angle_from_the_leaving_atom": 110}, {"atoms": "Si2–H13", "group": "H", "length_ang": 1.492, "bond_order": 0.9, "charge": -0.15, "angle_from_the_leaving_atom": 109}], "highest_filled_eV": -9.195, "lowest_empty_eV": 0.374}, "etchant_with_its_waters": {"molecules": "HSO₅⁻ + H₃O⁺ + 2 H₂O", "highest_filled_eV": -10.793}}, "mechanism": "oxidation in several steps", "lowest_path_found": [{"point": "the reactants' complex", "molecules": "Si₁₀H₁₆O + HSO₅⁻ + H₃O⁺ + 2 H₂O", "free_energy_at_25_C_kJ_per_mol": {"ωB97M-V": 17.7, "PBE0-D3(BJ)": 12.7, "r²SCAN-D4": 15.0, "LC-ωPBE-D3(BJ)": 16.1, "ωB97M-V in C-PCM": 17.7}, "energy_without_thermal_terms_by_ωB97M-V_kJ_per_mol": -40.3, "centre": "Si2", "centre's_charge": 0.73, "centre's_neighbours": [{"atoms": "Si2–Si10", "group": "SiH(Si)(Si), which leaves", "length_ang": 2.352, "bond_order": 0.95, "charge": -0.02}, {"atoms": "Si2–O1", "group": "OH", "length_ang": 1.673, "bond_order": 0.74, "charge": -0.87, "hydrogen_bonds_accepted": 1, "angle_from_the_leaving_atom": 113}, {"atoms": "Si2–Si3", "group": "SiH(Si)(Si)", "length_ang": 2.351, "bond_order": 0.95, "charge": -0.01, "angle_from_the_leaving_atom": 110}, {"atoms": "Si2–H22", "group": "H", "length_ang": 1.487, "bond_order": 0.93, "charge": -0.13, "angle_from_the_leaving_atom": 109}]}, {"point": "saddle 1", "what": "Between the two ends of its descents, Si2–O12 forms, H43 moves from O20 to O18 and H44 moves from O12 to O20.", "unstable_mode_per_cm": "167i", "that_mode_mostly_changes": ["O12–H44"], "free_energy_at_25_C_kJ_per_mol": {"ωB97M-V": 95.1, "PBE0-D3(BJ)": 87.6, "r²SCAN-D4": 74.4, "LC-ωPBE-D3(BJ)": 103.5, "ωB97M-V in C-PCM": 107.6}, "energy_without_thermal_terms_by_ωB97M-V_kJ_per_mol": 42.9, "centre": "Si2", "centre's_charge": 0.91, "centre's_neighbours": [{"atoms": "Si2–Si10", "group": "SiH(Si)(Si), which leaves", "length_ang": 2.397, "bond_order": 0.84, "charge": -0.02}, {"atoms": "Si2–O1", "group": "OH", "length_ang": 1.74, "bond_order": 0.61, "charge": -0.8, "hydrogen_bonds_accepted": 1, "angle_from_the_leaving_atom": 120}, {"atoms": "Si2–Si3", "group": "SiH(Si)(Si)", "length_ang": 2.477, "bond_order": 0.76, "charge": -0.13, "angle_from_the_leaving_atom": 98}, {"atoms": "Si2–O12", "group": "O(O)", "length_ang": 1.818, "bond_order": 0.46, "charge": -0.56, "hydrogen_bonds_accepted": 0, "angle_from_the_leaving_atom": 78}, {"atoms": "Si2–H22", "group": "H", "length_ang": 1.496, "bond_order": 0.86, "charge": -0.19, "angle_from_the_leaving_atom": 124}], "other_changing_bonds": [{"atoms": "O12–H44", "length_ang": 2.788, "bond_order": 0}, {"atoms": "O18–H43", "length_ang": 1.059, "bond_order": 0.59}, {"atoms": "O20–H43", "length_ang": 1.443, "bond_order": 0.23}]}, {"point": "intermediate 1", "what": "an adduct", "molecules": "Si₁₀H₁₆SO₆²⁻ + 2 H₃O⁺ + H₂O", "free_energy_at_25_C_kJ_per_mol": {"ωB97M-V": 90.6, "PBE0-D3(BJ)": 82.0, "r²SCAN-D4": 69.6, "LC-ωPBE-D3(BJ)": 95.9, "ωB97M-V in C-PCM": 100.9}, "energy_without_thermal_terms_by_ωB97M-V_kJ_per_mol": 35.1, "centre": "Si2", "centre's_charge": 0.88, "centre's_neighbours": [{"atoms": "Si2–Si10", "group": "SiH(Si)(Si), which leaves", "length_ang": 2.385, "bond_order": 0.87, "charge": -0.03}, {"atoms": "Si2–O1", "group": "OH", "length_ang": 1.732, "bond_order": 0.62, "charge": -0.8, "hydrogen_bonds_accepted": 1, "angle_from_the_leaving_atom": 119}, {"atoms": "Si2–Si3", "group": "SiH(Si)(Si)", "length_ang": 2.468, "bond_order": 0.78, "charge": -0.12, "angle_from_the_leaving_atom": 98}, {"atoms": "Si2–O12", "group": "O(O)", "length_ang": 1.891, "bond_order": 0.4, "charge": -0.53, "hydrogen_bonds_accepted": 1, "angle_from_the_leaving_atom": 80}, {"atoms": "Si2–H22", "group": "H", "length_ang": 1.492, "bond_order": 0.87, "charge": -0.18, "angle_from_the_leaving_atom": 124}]}, {"point": "saddle 2", "what": "Between the two ends of its descents, Si10–O12 forms, Si2–Si10 breaks, O12–O13 breaks and H38 moves from O19 to O15.", "unstable_mode_per_cm": "281i", "that_mode_mostly_changes": ["O12–O13", "Si10–O12", "Si2–O12"], "free_energy_at_25_C_kJ_per_mol": {"ωB97M-V": 104.0, "PBE0-D3(BJ)": 91.0, "r²SCAN-D4": 70.7, "LC-ωPBE-D3(BJ)": 116.2, "ωB97M-V in C-PCM": 118.2}, "energy_without_thermal_terms_by_ωB97M-V_kJ_per_mol": 44.3, "centre": "Si2", "centre's_charge": 0.92, "centre's_neighbours": [{"atoms": "Si2–Si10", "group": "SiH(Si)(Si), which leaves", "length_ang": 2.42, "bond_order": 0.8, "charge": -0.01}, {"atoms": "Si2–O1", "group": "OH", "length_ang": 1.729, "bond_order": 0.62, "charge": -0.81, "hydrogen_bonds_accepted": 1, "angle_from_the_leaving_atom": 120}, {"atoms": "Si2–Si3", "group": "SiH(Si)(Si)", "length_ang": 2.464, "bond_order": 0.78, "charge": -0.12, "angle_from_the_leaving_atom": 98}, {"atoms": "Si2–O12", "group": "O(O)", "length_ang": 1.823, "bond_order": 0.46, "charge": -0.54, "hydrogen_bonds_accepted": 1, "angle_from_the_leaving_atom": 75}, {"atoms": "Si2–H22", "group": "H", "length_ang": 1.494, "bond_order": 0.86, "charge": -0.18, "angle_from_the_leaving_atom": 124}], "other_changing_bonds": [{"atoms": "Si10–O12", "length_ang": 2.628, "bond_order": 0.1}, {"atoms": "O12–O13", "length_ang": 1.567, "bond_order": 0.83}, {"atoms": "O15–H38", "length_ang": 1.545, "bond_order": 0.17}, {"atoms": "O19–H38", "length_ang": 1.02, "bond_order": 0.65}]}, {"point": "the products' complex", "molecules": "Si₁₀H₁₆O₂ + HSO₄⁻ + H₃O⁺ + 2 H₂O", "free_energy_at_25_C_kJ_per_mol": {"ωB97M-V": -484.8, "PBE0-D3(BJ)": -464.5, "r²SCAN-D4": -469.7, "LC-ωPBE-D3(BJ)": -478.9, "ωB97M-V in C-PCM": -483.5}, "energy_without_thermal_terms_by_ωB97M-V_kJ_per_mol": -552.4, "centre": "Si2", "centre's_charge": 1.24, "centre's_neighbours": [{"atoms": "Si2–Si10", "group": "SiH(O)(Si)(Si), which leaves", "length_ang": 3.227, "bond_order": 0, "charge": 0.7}, {"atoms": "Si2–O1", "group": "OH", "length_ang": 1.669, "bond_order": 0.72, "charge": -0.85, "hydrogen_bonds_accepted": 2}, {"atoms": "Si2–Si3", "group": "SiH(Si)(Si)", "length_ang": 2.337, "bond_order": 0.93, "charge": -0.04}, {"atoms": "Si2–O12", "group": "O(Si)", "length_ang": 1.632, "bond_order": 0.74, "charge": -1.0, "hydrogen_bonds_accepted": 0}, {"atoms": "Si2–H22", "group": "H", "length_ang": 1.483, "bond_order": 0.88, "charge": -0.17}]}], "barrier": {"at_25_C_kJ_per_mol": {"ωB97M-V": 104.0, "PBE0-D3(BJ)": 91.0, "r²SCAN-D4": 74.4, "LC-ωPBE-D3(BJ)": 116.2, "ωB97M-V in C-PCM": 118.2}, "range_over_the_methods_kJ_per_mol": 43.8, "that_range_as_percent_of_ωB97M-V's_barrier": 42, "by_ωB97M-V_it_runs": "from the separate reactants to saddle 2", "its_parts_by_ωB97M-V_kJ_per_mol": {"energy_in_a_vacuum": 16.3, "the_continuum": 28.0, "zero_point_energy": 0.7, "thermal_enthalpy": -1.5, "minus_T_times_entropy": 60.5}, "the_same_rise_by_the_structures'_B3LYP-D4_kJ_per_mol": 103.4}, "rates": [{"celsius": 25, "barrier_by_ωB97M-V_kJ_per_mol": 104.0, "log10_of_the_rate_per_second_with_1_mol_per_L_of_etchant_with_its_parts_together": {"ωB97M-V": -5.4, "PBE0-D3(BJ)": -3.1, "r²SCAN-D4": -0.2, "LC-ωPBE-D3(BJ)": -7.6, "ωB97M-V in C-PCM": -7.9}}, {"celsius": 80, "barrier_by_ωB97M-V_kJ_per_mol": 115.7, "log10_of_the_rate_per_second_with_1_mol_per_L_of_etchant_with_its_parts_together": {"ωB97M-V": -4.3, "PBE0-D3(BJ)": -2.3, "r²SCAN-D4": 0.2, "LC-ωPBE-D3(BJ)": -6.1, "ωB97M-V in C-PCM": -6.3}}, {"celsius": 130, "barrier_by_ωB97M-V_kJ_per_mol": 126.5, "log10_of_the_rate_per_second_with_1_mol_per_L_of_etchant_with_its_parts_together": {"ωB97M-V": -3.5, "PBE0-D3(BJ)": -1.8, "r²SCAN-D4": 0.5, "LC-ωPBE-D3(BJ)": -5.0, "ωB97M-V in C-PCM": -5.3}}], "another_path": {"mechanism": "oxidation in one step", "points": ["the reactants' complex", {"point": "saddle 3", "what": "Between the two ends of its descents, Si2–O12 forms, Si2–O13 forms, Si10–O12 forms, Si2–Si10 breaks, O12–O13 breaks, H41 moves from O19 to O15 and H44 moves from O12 to O19.", "unstable_mode_per_cm": "479i", "that_mode_mostly_changes": ["O12–O13", "Si10–O12"], "free_energy_at_25_C_kJ_per_mol": {"ωB97M-V": 105.4, "PBE0-D3(BJ)": 95.8, "r²SCAN-D4": 67.2, "LC-ωPBE-D3(BJ)": 120.9, "ωB97M-V in C-PCM": 111.0}, "energy_without_thermal_terms_by_ωB97M-V_kJ_per_mol": 59.7, "centre": "Si2", "centre's_charge": 0.77, "centre's_neighbours": [{"atoms": "Si2–Si10", "group": "SiH(Si)(Si), which leaves", "length_ang": 2.439, "bond_order": 0.74, "charge": 0.04}, {"atoms": "Si2–O1", "group": "OH₂", "length_ang": 1.953, "bond_order": 0.38, "charge": -0.72, "hydrogen_bonds_accepted": 0, "angle_from_the_leaving_atom": 90}, {"atoms": "Si2–Si3", "group": "SiH(Si)(Si)", "length_ang": 2.349, "bond_order": 0.95, "charge": 0.01, "angle_from_the_leaving_atom": 111}, {"atoms": "Si2–O12", "group": "O(O)", "length_ang": 1.773, "bond_order": 0.56, "charge": -0.52, "hydrogen_bonds_accepted": 1, "angle_from_the_leaving_atom": 72}, {"atoms": "Si2–O13", "group": "O(O)(S)", "length_ang": 2.851, "bond_order": 0.07, "charge": -0.63, "hydrogen_bonds_accepted": 0, "angle_from_the_leaving_atom": 106}, {"atoms": "Si2–H22", "group": "H", "length_ang": 1.482, "bond_order": 0.9, "charge": -0.14, "angle_from_the_leaving_atom": 129}], "other_changing_bonds": [{"atoms": "Si10–O12", "length_ang": 2.542, "bond_order": 0.15}, {"atoms": "O12–O13", "length_ang": 1.695, "bond_order": 0.7}, {"atoms": "O12–H44", "length_ang": 1.587, "bond_order": 0.15}, {"atoms": "O15–H41", "length_ang": 1.452, "bond_order": 0.23}, {"atoms": "O19–H41", "length_ang": 1.052, "bond_order": 0.59}, {"atoms": "O19–H44", "length_ang": 1.022, "bond_order": 0.67}]}, "the products' complex"], "barrier_at_25_C_kJ_per_mol": {"ωB97M-V": 105.4, "PBE0-D3(BJ)": 95.8, "r²SCAN-D4": 67.2, "LC-ωPBE-D3(BJ)": 120.9, "ωB97M-V in C-PCM": 111.0}}, "a_third_path": {"mechanism": "oxidation in several steps", "points": ["the reactants' complex", {"point": "saddle 4", "what": "Between the two ends of its descents, Si2–O12 forms, H37 moves from O19 to O1 and H39 moves from O12 to O18.", "unstable_mode_per_cm": "453i", "that_mode_mostly_changes": ["O12–H39", "O18–H39"], "free_energy_at_25_C_kJ_per_mol": {"ωB97M-V": 70.6, "PBE0-D3(BJ)": 74.8, "r²SCAN-D4": 73.7, "LC-ωPBE-D3(BJ)": 67.1, "ωB97M-V in C-PCM": 70.0}, "energy_without_thermal_terms_by_ωB97M-V_kJ_per_mol": 15.6, "centre": "Si2", "centre's_charge": 0.62, "centre's_neighbours": [{"atoms": "Si2–Si10", "group": "SiH(Si)(Si), which leaves", "length_ang": 2.355, "bond_order": 0.96, "charge": 0.03}, {"atoms": "Si2–O1", "group": "OH₂", "length_ang": 2.027, "bond_order": 0.35, "charge": -0.71, "hydrogen_bonds_accepted": 0, "angle_from_the_leaving_atom": 91}, {"atoms": "Si2–Si3", "group": "SiH(Si)(Si)", "length_ang": 2.352, "bond_order": 0.97, "charge": 0.04, "angle_from_the_leaving_atom": 112}, {"atoms": "Si2–O12", "group": "O(O)", "length_ang": 1.984, "bond_order": 0.37, "charge": -0.43, "hydrogen_bonds_accepted": 1, "angle_from_the_leaving_atom": 93}, {"atoms": "Si2–H22", "group": "H", "length_ang": 1.471, "bond_order": 0.93, "charge": -0.11, "angle_from_the_leaving_atom": 123}], "other_changing_bonds": [{"atoms": "O1–H37", "length_ang": 1.025, "bond_order": 0.65}, {"atoms": "O12–H39", "length_ang": 1.229, "bond_order": 0.4}, {"atoms": "O18–H39", "length_ang": 1.185, "bond_order": 0.44}, {"atoms": "O19–H37", "length_ang": 1.545, "bond_order": 0.18}]}, {"point": "intermediate 2", "what": "an adduct", "molecules": "Si₁₀H₁₇SO₆⁻ + H₃O⁺ + 2 H₂O", "free_energy_at_25_C_kJ_per_mol": {"ωB97M-V": 67.8, "PBE0-D3(BJ)": 76.3, "r²SCAN-D4": 73.9, "LC-ωPBE-D3(BJ)": 65.9, "ωB97M-V in C-PCM": 71.8}, "energy_without_thermal_terms_by_ωB97M-V_kJ_per_mol": 15.1, "centre": "Si2", "centre's_charge": 0.66, "centre's_neighbours": [{"atoms": "Si2–Si10", "group": "SiH(Si)(Si), which leaves", "length_ang": 2.354, "bond_order": 0.96, "charge": 0.02}, {"atoms": "Si2–O1", "group": "OH₂", "length_ang": 1.998, "bond_order": 0.36, "charge": -0.72, "hydrogen_bonds_accepted": 0, "angle_from_the_leaving_atom": 90}, {"atoms": "Si2–Si3", "group": "SiH(Si)(Si)", "length_ang": 2.358, "bond_order": 0.96, "charge": 0.01, "angle_from_the_leaving_atom": 111}, {"atoms": "Si2–O12", "group": "O(O)", "length_ang": 1.913, "bond_order": 0.42, "charge": -0.46, "hydrogen_bonds_accepted": 1, "angle_from_the_leaving_atom": 98}, {"atoms": "Si2–H22", "group": "H", "length_ang": 1.484, "bond_order": 0.9, "charge": -0.13, "angle_from_the_leaving_atom": 125}]}, {"point": "saddle 5", "what": "Between the two ends of its descents, Si2–O13 forms, Si10–O12 forms, Si2–Si10 breaks, O12–O13 breaks and H41 moves from O19 to O15.", "unstable_mode_per_cm": "478i", "that_mode_mostly_changes": ["O12–O13", "Si10–O12"], "free_energy_at_25_C_kJ_per_mol": {"ωB97M-V": 109.6, "PBE0-D3(BJ)": 100.5, "r²SCAN-D4": 71.6, "LC-ωPBE-D3(BJ)": 125.7, "ωB97M-V in C-PCM": 114.8}, "energy_without_thermal_terms_by_ωB97M-V_kJ_per_mol": 60.4, "centre": "Si2", "centre's_charge": 0.77, "centre's_neighbours": [{"atoms": "Si2–Si10", "group": "SiH(Si)(Si), which leaves", "length_ang": 2.439, "bond_order": 0.74, "charge": 0.04}, {"atoms": "Si2–O1", "group": "OH₂", "length_ang": 1.953, "bond_order": 0.38, "charge": -0.72, "hydrogen_bonds_accepted": 0, "angle_from_the_leaving_atom": 90}, {"atoms": "Si2–Si3", "group": "SiH(Si)(Si)", "length_ang": 2.349, "bond_order": 0.95, "charge": 0.01, "angle_from_the_leaving_atom": 111}, {"atoms": "Si2–O12", "group": "O(O)", "length_ang": 1.774, "bond_order": 0.56, "charge": -0.52, "hydrogen_bonds_accepted": 1, "angle_from_the_leaving_atom": 72}, {"atoms": "Si2–O13", "group": "O(O)(S)", "length_ang": 2.851, "bond_order": 0.07, "charge": -0.63, "hydrogen_bonds_accepted": 0, "angle_from_the_leaving_atom": 106}, {"atoms": "Si2–H22", "group": "H", "length_ang": 1.482, "bond_order": 0.9, "charge": -0.14, "angle_from_the_leaving_atom": 129}], "other_changing_bonds": [{"atoms": "Si10–O12", "length_ang": 2.543, "bond_order": 0.15}, {"atoms": "O12–O13", "length_ang": 1.695, "bond_order": 0.7}, {"atoms": "O15–H41", "length_ang": 1.459, "bond_order": 0.22}, {"atoms": "O19–H41", "length_ang": 1.05, "bond_order": 0.6}]}, "the products' complex"], "barrier_at_25_C_kJ_per_mol": {"ωB97M-V": 109.6, "PBE0-D3(BJ)": 100.5, "r²SCAN-D4": 73.9, "LC-ωPBE-D3(BJ)": 125.7, "ωB97M-V in C-PCM": 114.8}}, "net_reaction": {"about": "That bond's reaction with the neutral reagent, between separate molecules in the continuum with no explicit water, each at 1 mol/L but for water, which is pure. The path's own products may differ from these, as by taking up water. Against eight measured equilibria, ωB97M-V's net reactions are 28 kJ/mol (109%) too favourable for the four in which HF replaces a borate's OH, and 6 (47%) off on average for the rest.", "smiles": "O=S(=O)(O)OO + O[SiH]1[SiH]2[SiH2][SiH]3[SiH2][SiH]([SiH2]2)[SiH2][SiH]1[SiH2]3 >> O=S(=O)(O)O + O[SiH]1O[SiH]2[SiH2][SiH]3[SiH2][SiH]([SiH2]2)[SiH2][SiH]1[SiH2]3", "free_energy_at_25_C_kJ_per_mol": {"ωB97M-V": -521.5, "PBE0-D3(BJ)": -494.2, "r²SCAN-D4": -502.3, "LC-ωPBE-D3(BJ)": -513.2, "CCSD(T)": -524.0, "ωB97M-V in C-PCM": -522.6}, "energy_without_thermal_terms_by_ωB97M-V_kJ_per_mol": -527.3}, "other_saddles_or_held_points": {"about": "These are the structures' own B3LYP-D4 energies, with no thermal terms, above the reactants' complex. None is on the paths above.", "list": [{"between": ["the reactants' complex", "a side reaction's product"], "is_a_saddle": true, "energy_kJ_per_mol": 61.8, "changing_bonds_ang": ["O–Si 2.04", "O–H 1.02", "Si–O 1.96", "O–H 1.20", "O–H 1.55", "O–H 1.21"]}, {"between": ["the reactants' complex", "the products' complex"], "is_a_saddle": true, "energy_kJ_per_mol": 92.9, "changing_bonds_ang": ["Si–Si 2.42", "Si–O 2.89", "Si–O 2.19", "O–O 1.75"]}, {"between": ["intermediate 2", "intermediate 1"], "is_a_saddle": true, "energy_kJ_per_mol": 114.9, "changing_bonds_ang": ["O–H 1.35", "O–H 2.12", "O–H 1.10"]}]}, "starts_in_the_search": 8575, "series": ["A bond on an edge of a ten-atom cage cut from silicon and capped with H, as on a (100) face, in which what changes is the centre's groups", "SiH(OH)–Si on an edge of a ten-atom cage cut from silicon and capped with H, as on a (100) face with each etchant"], "structures_ang": {"the separate cluster": ["O -1.976 -3.058 0.695", "Si -0.884 -2.355 -0.363", "Si 1.015 -1.841 0.912", "Si 2.613 -0.806 -0.463", "Si 1.733 1.164 -1.385", "Si 1.101 2.618 0.346", "Si -0.516 1.591 1.704", "Si 0.389 -0.368 2.629", "Si -2.395 1.059 0.401", "Si -1.772 -0.402 -1.326", "Si -0.151 0.630 -2.676", "H -2.850 -3.300 0.350", "H -0.534 -3.320 -1.445", "H 1.585 -3.091 1.494", "H 3.022 -1.736 -1.552", "H 3.824 -0.490 0.345", "H 2.763 1.818 -2.243", "H 0.550 3.876 -0.231", "H 2.293 2.974 1.164", "H -0.912 2.523 2.800", "H 1.577 -0.027 3.460", "H -0.615 -1.022 3.514", "H -2.979 2.306 -0.166", "H -3.434 0.418 1.254", "H -2.968 -0.747 -2.151", "H -0.719 1.867 -3.280", "H 0.240 -0.282 -3.787"], "the reactants' complex": ["O 1.203 0.097 1.523", "Si 1.535 0.652 -0.019", "Si 0.922 2.908 -0.275", "Si -1.414 3.141 -0.220", "Si -2.383 1.862 -1.934", "Si -1.575 2.633 -3.999", "Si 0.758 2.387 -4.077", "Si 1.708 3.667 -2.355", "Si 1.328 0.131 -3.769", "Si 0.519 -0.642 -1.700", "Si -1.817 -0.407 -1.731", "O -0.766 -2.684 1.355", "O -2.083 -2.425 1.869", "S -2.061 -1.119 2.893", "O -1.301 -1.535 4.069", "O -3.477 -0.964 3.119", "O -1.422 -0.040 2.156", "O 0.170 -4.824 2.770", "O 0.973 -2.837 4.280", "O 2.694 -1.569 2.991", "H 0.255 0.028 1.796", "H 3.012 0.525 -0.139", "H 1.536 3.716 0.819", "H -1.770 4.573 -0.423", "H -1.948 2.727 1.106", "H -3.867 2.013 -1.894", "H -2.202 1.858 -5.106", "H -1.933 4.067 -4.186", "H 1.274 2.858 -5.396", "H 3.193 3.562 -2.401", "H 1.346 5.101 -2.534", "H 2.809 -0.023 -3.828", "H 0.743 -0.687 -4.868", "H 0.890 -2.077 -1.531", "H -2.348 -1.135 -2.919", "H -2.443 -0.997 -0.522", "H -0.498 -3.501 1.854", "H 0.818 -5.376 2.302", "H 0.135 -2.289 4.224", "H -0.457 -5.442 3.181", "H 0.764 -3.674 3.760", "H 1.724 -2.304 3.754", "H 3.272 -1.042 3.565", "H 2.184 -0.914 2.440"], "saddle 1": ["O 0.501 1.534 1.940", "Si -0.390 0.424 0.939", "Si 0.592 -1.541 2.085", "Si -0.196 -3.618 1.332", "Si 0.486 -3.926 -0.887", "Si 2.827 -3.861 -1.053", "Si 3.652 -1.869 -0.123", "Si 2.933 -1.722 2.101", "Si 2.738 -0.039 -1.271", "Si 0.388 -0.058 -1.276", "Si -0.390 -2.119 -2.092", "O -1.029 1.845 0.003", "O -1.824 2.821 0.848", "S -1.890 4.244 0.099", "O -0.517 4.725 -0.058", "O -2.512 4.012 -1.210", "O -2.698 5.013 1.018", "O -4.621 2.598 -1.562", "O 1.556 3.504 0.907", "O -4.077 0.318 -0.692", "H 1.043 1.168 2.656", "H -1.753 0.058 1.437", "H 0.187 -1.471 3.533", "H 0.296 -4.741 2.183", "H -1.687 -3.668 1.373", "H -0.023 -5.213 -1.446", "H 3.230 -3.970 -2.484", "H 3.418 -5.026 -0.336", "H 5.141 -1.848 -0.232", "H 3.546 -0.510 2.720", "H 3.433 -2.898 2.872", "H 3.226 -0.031 -2.681", "H 3.209 1.232 -0.643", "H -0.007 0.935 -2.320", "H -1.881 -2.148 -2.031", "H -0.011 -2.230 -3.531", "H -4.232 0.251 0.265", "H 0.782 4.007 0.491", "H -5.370 2.976 -1.065", "H -3.804 3.192 -1.400", "H 1.124 2.633 1.375", "H 2.134 3.197 0.182", "H -4.410 1.637 -1.170", "H -3.120 0.184 -0.798"], "intermediate 1": ["O 0.499 1.655 1.771", "Si -0.381 0.378 1.000", "Si 0.904 -1.377 2.166", "Si 0.237 -3.570 1.665", "Si 0.686 -4.003 -0.592", "Si 2.978 -3.755 -1.038", "Si 3.709 -1.626 -0.368", "Si 3.237 -1.340 1.908", "Si 2.504 0.010 -1.537", "Si 0.184 -0.208 -1.241", "Si -0.482 -2.386 -1.817", "O -1.337 1.711 0.060", "O -2.050 2.676 0.947", "S -2.246 4.110 0.208", "O -0.918 4.612 -0.145", "O -3.050 3.877 -0.990", "O -2.917 4.852 1.252", "O -3.571 0.392 -0.754", "O 1.355 3.591 0.506", "O -5.083 2.256 -1.108", "H 1.123 1.400 2.468", "H -1.643 -0.049 1.672", "H 0.663 -1.221 3.643", "H 0.927 -4.571 2.529", "H -1.229 -3.740 1.891", "H 0.240 -5.371 -0.990", "H 3.229 -3.951 -2.494", "H 3.753 -4.798 -0.308", "H 5.167 -1.485 -0.659", "H 3.788 -0.024 2.346", "H 3.937 -2.388 2.707", "H 2.805 -0.078 -2.995", "H 2.930 1.368 -1.086", "H -0.439 0.673 -2.276", "H -1.949 -2.532 -1.590", "H -0.243 -2.575 -3.277", "H -4.414 3.005 -1.035", "H 0.496 4.032 0.196", "H -3.408 -0.100 -1.575", "H -2.713 0.848 -0.518", "H 1.032 2.732 1.056", "H 1.838 3.283 -0.284", "H -4.442 1.340 -0.951", "H -5.705 2.346 -0.364"], "saddle 2": ["O 0.328 1.700 2.034", "Si -0.527 0.403 1.275", "Si 0.915 -1.322 2.284", "Si 0.299 -3.535 1.812", "Si 0.599 -3.923 -0.477", "Si 2.841 -3.581 -1.083", "Si 3.541 -1.435 -0.436", "Si 3.221 -1.181 1.869", "Si 2.194 0.172 -1.483", "Si -0.097 -0.131 -1.046", "Si -0.717 -2.335 -1.584", "O -1.505 1.613 0.326", "O -2.243 2.709 1.169", "S -2.449 4.040 0.297", "O -1.139 4.416 -0.248", "O -3.399 3.745 -0.778", "O -2.975 4.954 1.287", "O -3.793 0.318 -0.591", "O 1.112 3.643 0.703", "O -3.543 1.849 -2.505", "H 0.971 1.468 2.721", "H -1.719 -0.086 2.031", "H 0.762 -1.174 3.773", "H 1.096 -4.508 2.613", "H -1.137 -3.767 2.146", "H 0.176 -5.302 -0.864", "H 2.993 -3.747 -2.557", "H 3.705 -4.604 -0.428", "H 4.967 -1.234 -0.829", "H 3.744 0.155 2.281", "H 4.008 -2.206 2.614", "H 2.391 0.123 -2.960", "H 2.609 1.535 -1.037", "H -0.788 0.703 -2.074", "H -2.156 -2.532 -1.239", "H -0.595 -2.502 -3.061", "H -2.702 1.664 -2.964", "H 0.244 3.995 0.299", "H -3.656 -0.634 -0.723", "H -2.989 0.655 -0.124", "H 0.826 2.801 1.283", "H 1.673 3.326 -0.030", "H -3.688 1.078 -1.770", "H -3.397 2.670 -1.924"], "the products' complex": ["O -1.109 0.847 1.501", "Si -0.978 -0.803 1.291", "Si 1.267 -1.338 1.652", "Si 1.638 -3.617 1.221", "Si 1.550 -4.132 -1.069", "Si 3.066 -2.754 -2.217", "Si 2.442 -0.501 -1.972", "Si 2.622 0.030 0.308", "Si 0.312 -0.278 -2.938", "Si -1.279 -1.600 -1.822", "Si -0.608 -3.850 -1.955", "O -1.436 -1.188 -0.228", "O -0.198 2.446 -0.489", "S -1.264 3.539 -0.949", "O -1.179 4.634 0.038", "O -0.813 3.942 -2.262", "O -2.570 2.881 -0.917", "O -1.785 4.135 2.508", "O 0.131 2.630 3.216", "O -3.395 2.238 1.676", "H -0.537 1.885 0.267", "H -1.932 -1.454 2.222", "H 1.567 -1.060 3.087", "H 2.989 -3.981 1.732", "H 0.636 -4.427 1.968", "H 1.955 -5.560 -1.234", "H 3.085 -3.120 -3.660", "H 4.436 -2.965 -1.672", "H 3.404 0.356 -2.725", "H 2.304 1.458 0.569", "H 4.043 -0.196 0.697", "H 0.411 -0.856 -4.310", "H -0.106 1.140 -3.069", "H -2.616 -1.421 -2.451", "H -1.574 -4.722 -1.230", "H -0.594 -4.260 -3.388", "H -4.296 1.972 1.918", "H 0.983 2.942 2.871", "H -1.539 4.410 1.559", "H -2.526 3.466 2.374", "H -0.124 1.872 2.643", "H -2.013 1.226 1.670", "H -3.399 2.454 0.716", "H -0.971 3.580 2.852"], "saddle 3": ["O 1.199 -0.246 -2.174", "Si 0.785 0.836 -0.601", "Si 1.873 -0.642 0.864", "Si 1.745 -2.823 0.005", "Si -0.509 -3.405 -0.295", "Si -1.589 -3.347 1.792", "Si -1.484 -1.174 2.683", "Si 0.798 -0.683 2.947", "Si -2.695 0.192 1.204", "Si -1.574 0.266 -0.847", "Si -1.618 -1.918 -1.732", "O -0.135 1.845 0.531", "O 0.913 2.747 1.512", "S 0.180 3.575 2.657", "O -0.522 4.697 1.972", "O -0.750 2.713 3.354", "O 1.303 4.051 3.446", "O 3.775 -0.568 -2.523", "O -1.269 4.004 -0.290", "O 0.061 0.618 -4.377", "H 0.783 0.081 -3.031", "H 1.537 1.956 -1.214", "H 3.304 -0.252 1.032", "H 2.494 -2.958 -1.274", "H 2.348 -3.776 0.979", "H -0.605 -4.781 -0.866", "H -0.930 -4.313 2.715", "H -3.009 -3.769 1.629", "H -2.151 -1.168 4.018", "H 1.029 0.559 3.724", "H 1.379 -1.812 3.731", "H -4.020 -0.466 1.007", "H -2.946 1.552 1.741", "H -2.217 1.228 -1.786", "H -3.053 -2.318 -1.806", "H -1.066 -1.961 -3.111", "H 2.185 -0.367 -2.355", "H 4.117 -0.235 -3.368", "H 3.991 -1.515 -2.520", "H -0.718 0.072 -4.574", "H -1.012 4.451 0.628", "H -0.787 4.456 -1.008", "H -0.292 1.516 -4.261", "H -0.852 3.081 -0.160"], "saddle 4": ["O -1.131 -2.342 0.699", "Si -0.543 -0.963 -0.666", "Si 1.264 -0.389 0.727", "Si 1.776 1.887 0.471", "Si -0.132 3.198 0.893", "Si -0.773 2.839 3.126", "Si -1.319 0.574 3.431", "Si 0.617 -0.671 2.969", "Si -3.099 0.013 2.005", "Si -2.449 0.347 -0.229", "Si -2.015 2.649 -0.402", "O 0.037 0.185 -2.177", "O 0.343 -0.551 -3.373", "S 2.004 -0.674 -3.590", "O 2.514 -1.311 -2.390", "O 2.007 -1.486 -4.785", "O 2.471 0.694 -3.759", "O 0.458 2.399 -3.008", "O 0.715 -4.119 0.846", "O 2.162 -3.917 -1.432", "H -1.971 -2.791 0.507", "H -0.536 -2.057 -1.650", "H 2.468 -1.220 0.463", "H 2.345 2.176 -0.870", "H 2.802 2.257 1.486", "H 0.202 4.640 0.698", "H 0.338 3.210 4.047", "H -1.944 3.700 3.453", "H -1.731 0.355 4.849", "H 1.708 -0.157 3.847", "H 0.421 -2.107 3.306", "H -3.544 -1.386 2.245", "H -4.250 0.910 2.308", "H -3.552 -0.030 -1.161", "H -3.187 3.372 0.168", "H -1.871 3.079 -1.817", "H -0.429 -3.082 0.797", "H -0.197 2.677 -3.674", "H 0.155 1.351 -2.545", "H 1.754 -4.438 -2.140", "H 1.269 -4.039 0.023", "H 1.318 -3.950 1.586", "H 2.238 -3.009 -1.797", "H 1.288 2.177 -3.488"], "intermediate 2": ["O 1.042 -0.133 -2.297", "Si 0.498 0.998 -0.743", "Si 1.655 -0.435 0.730", "Si 1.657 -2.606 -0.170", "Si -0.553 -3.308 -0.547", "Si -1.637 -3.402 1.537", "Si -1.666 -1.254 2.493", "Si 0.583 -0.656 2.810", "Si -2.901 0.069 0.997", "Si -1.739 0.322 -1.027", "Si -1.748 -1.843 -1.943", "O 0.181 2.407 0.511", "O -0.480 1.978 1.731", "S -1.143 3.274 2.547", "O -1.769 2.560 3.635", "O -0.002 4.098 2.952", "O -2.028 3.936 1.614", "O 3.670 -0.207 -2.579", "O 2.103 3.582 1.487", "O -0.091 0.650 -4.556", "H 0.629 0.153 -3.165", "H 1.136 2.134 -1.454", "H 3.056 0.036 0.935", "H 2.462 -2.693 -1.419", "H 2.273 -3.540 0.815", "H -0.543 -4.671 -1.157", "H -0.923 -4.361 2.427", "H -3.029 -3.903 1.358", "H -2.368 -1.316 3.809", "H 0.764 0.514 3.705", "H 1.223 -1.820 3.496", "H -4.135 -0.710 0.677", "H -3.351 1.353 1.582", "H -2.475 1.262 -1.922", "H -3.157 -2.328 -2.009", "H -1.208 -1.881 -3.329", "H 2.033 -0.166 -2.452", "H 3.990 0.050 -3.458", "H 3.976 -1.121 -2.461", "H -0.866 0.095 -4.741", "H 2.453 4.291 0.916", "H 1.540 4.009 2.193", "H -0.447 1.550 -4.475", "H 1.335 3.033 0.945"], "saddle 5": ["O 1.146 -0.258 -2.159", "Si 0.752 0.845 -0.596", "Si 1.849 -0.622 0.875", "Si 1.706 -2.810 0.037", "Si -0.552 -3.386 -0.242", "Si -1.608 -3.312 1.857", "Si -1.489 -1.133 2.733", "Si 0.795 -0.638 2.969", "Si -2.711 0.226 1.257", "Si -1.612 0.285 -0.807", "Si -1.672 -1.905 -1.678", "O -0.148 1.872 0.536", "O 0.918 2.773 1.498", "S 0.202 3.626 2.637", "O -0.490 4.747 1.942", "O -0.735 2.784 3.350", "O 1.336 4.096 3.414", "O 3.720 -0.589 -2.520", "O -1.229 4.040 -0.322", "O -0.075 0.582 -4.322", "H 2.130 -0.385 -2.347", "H 1.504 1.954 -1.229", "H 3.282 -0.234 1.025", "H 2.446 -2.961 -1.246", "H 2.311 -3.757 1.016", "H -0.658 -4.765 -0.802", "H -0.939 -4.272 2.779", "H -3.030 -3.732 1.716", "H -2.143 -1.116 4.075", "H 1.031 0.614 3.727", "H 1.385 -1.756 3.762", "H -4.040 -0.429 1.076", "H -2.952 1.590 1.788", "H -2.266 1.242 -1.743", "H -3.109 -2.302 -1.733", "H -1.135 -1.959 -3.062", "H 0.722 0.049 -3.019", "H 4.062 -0.257 -3.365", "H 3.936 -1.536 -2.515", "H -0.619 -0.131 -4.695", "H -0.973 4.496 0.588", "H -0.724 4.465 -1.041", "H 0.514 0.852 -5.045", "H -0.836 3.107 -0.168"]}, "run_times": ["search by a learned potential (OrbMol-v2) plus a model of solvation (44 atoms): 1,149 s on 32 vCPUs (Intel Xeon).", "convergence of saddles, with the descents to their ends, by B3LYP-D4 in C-PCM water, in PySCF, 7 runs (44 atoms): 2,967 to 11,978 s each on 32 vCPUs (AMD EPYC, Intel Xeon).", "relaxation of the lowest candidates by B3LYP-D4 in C-PCM water, in PySCF, 8 runs (44 atoms): 157 to 8,196 s each on 32 vCPUs (AMD EPYC, Intel Xeon).", "vibrations by B3LYP-D4 in C-PCM water, in PySCF, 42 runs (27 to 44 atoms): 805 to 3,593 s each on 32 vCPUs (AMD EPYC, Intel Xeon).", "def2-TZVPD single points in PySCF, in four functionals in SMD water, and in ωB97M-V also in C-PCM and a vacuum, 13 runs (44 atoms): 1,652 to 2,813 s each on 16 vCPUs (AMD EPYC, Intel Xeon).", "search by a learned potential (OrbMol-v2) plus a model of solvation, 7 runs (17 to 44 atoms): 56 to 1,275 s each on 16 vCPUs (AMD EPYC, Intel Xeon).", "relaxation of the lowest candidates by B3LYP-D4 in C-PCM water, in PySCF, 2 runs (27 to 28 atoms): 231 to 322 s each on 16 vCPUs (AMD EPYC).", "relaxation of the lowest candidates by B3LYP-D4 in C-PCM water, in PySCF, 2 runs (17 atoms): 199 to 1,300 s each on 8 vCPUs (AMD EPYC).", "vibrations by B3LYP-D4 in C-PCM water, in PySCF, 2 runs (17 atoms): 233 to 281 s each on 16 vCPUs (AMD EPYC).", "def2-TZVPD single points in PySCF, in four functionals in SMD water, and in ωB97M-V also in C-PCM and a vacuum, 4 runs (7 to 17 atoms): 83 to 347 s each on 4 vCPUs (AMD EPYC).", "search by a learned potential (OrbMol-v2) plus a model of solvation, 2 runs (7 to 8 atoms): 141 to 193 s each on 4 vCPUs (AMD EPYC).", "relaxation of the lowest candidates by B3LYP-D4 in C-PCM water, in PySCF, 2 runs (7 to 8 atoms): 51 to 68 s each on 4 vCPUs (AMD EPYC).", "vibrations by B3LYP-D4 in C-PCM water, in PySCF, 2 runs (7 to 8 atoms): 86 to 151 s each on 4 vCPUs (AMD EPYC).", "def2-TZVPD single points in PySCF, in four functionals in SMD water, and in ωB97M-V also in C-PCM and a vacuum, 2 runs (27 to 28 atoms): 626 to 688 s each on 8 vCPUs (AMD EPYC)."]}